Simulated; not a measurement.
{"formula": "RbAgMnCl5", "space_group": "C2/c", "property": "Bader charges", "method": {"name": "r²SCAN+U+rVV10 (U = 1.7 eV on Mn), with Bader's analysis of the density", "program": "our DFT code", "known_error": "In our tests on over 100 crystals, our DFT code's and VASP's mean charges of an element differed by 0.01 e in the median, and by about 0.3 e at most, in perchlorates, where our DFT code's match a calculation with all the electrons."}, "notes": ["Sites are numbered by element in the order of the structure's list, and are given only where an element's atoms differ by 0.05 e or more.", "A Bader charge is not an oxidation state: in a salt it's usually smaller, and in an alloy it also counts how the atoms share the space.", "Our own script averages the atoms' charges, and gives any maximum of the density on a bond between two like atoms of a non-metal or metalloid to those atoms.", "The remaining notes are on the crystal's structure and ground state.", "In our tests on five chlorides and bromides, the gap in r²SCAN with a U was up to 1.5 eV too narrow.", "r²SCAN+U+rVV10 can choose the wrong magnetic order, or give one to a crystal that really has none."], "caution": "Some of these results are doubtful; see the notes after them.", "values": {"mean_charges_e": null}, "structure": {"cell": {"a": 9.016, "b": 11.623, "c": 9.026, "beta": 110.5}, "sites": [["Rb", "4e", 0, 0.3571, 0.25], ["Ag", "4a", 0, 0, 0], ["Mn", "4e", 0, 0.7, 0.25], ["Cl", "4e", 0, 0.0709, 0.25], ["Cl", "8f", 0.1228, 0.1907, 0.6022], ["Cl", "8f", 0.1778, 0.4125, 0.95]], "relaxed_in": "r²SCAN+U+rVV10 (U = 1.7 eV on Mn)", "starting_structure": "a calculated one from the Alexandria database"}, "ground_state": {"method": "r²SCAN+U+rVV10", "program": "our DFT code", "energy_above_hull_meV_per_atom": 77, "magnetic_order": "antiferromagnetic"}, "notes_on_the_results": {"notes": ["A run for this analysis departs from the ground state's: a moment differs by 0.17 μB. So one of the two isn't converged, or they are in different states. For that reason its figures, which follow, don't count as the crystal's values.", "Bader charges, in e, as each element's mean: Rb +0.88, Ag +0.84, Mn +1.42 and Cl −0.63.", "Where an element's atoms differ, their charges by site are: Cl1 −0.45, Cl2 −0.62 and Cl3 −0.73.", "The atoms' regions have mean volumes, in Å³, of: Rb 27.8, Ag 17.0, Mn 13.8 and Cl 32.2.", "The remaining notes are on the crystal's structure and ground state.", "The crystal's relaxation moved far from the starting structure."]}, "run_times": {"this_property": ["Our DFT code, r²SCAN+U+rVV10 single point with Bader charges (16 atoms, 100 k-points, spin-polarised): 2.6 min on 16 vCPUs (Intel Xeon)."]}}